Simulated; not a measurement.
{"formula": "PbCd2Ni2O6", "space_group": "C2/m", "property": "effective masses", "method": {"name": "r²SCAN+U without spin–orbit coupling or phonons, as the bare bands' conductivity masses, averaged over each edge's carriers at 300 K", "program": "The DFT code and BoltzTraP2 26.3.1", "known_error": "We have no test on magnets, whose masses depend strongly on the functional and the U."}, "notes": ["A carrier's mass is the harmonic mean over directions.", "The distance to the next band is the least at one k-point, among the states within 0.1 eV of the edge.", "The moments are held in their order, which a real crystal may have lost at 300 K. Another order, even of nearly the same energy, can halve or double a heavy mass.", "Values are capped at 50 mₑ. A heavier mass is only rough, and the interpolation's noise can make it far too light.", "These masses can depend strongly on the U, and with the same U two codes differed by a quarter in one of our tests. Real carriers in such a crystal may hop as small polarons, which are left out.", "The remaining notes are on the crystal's structure and ground state.", "In our tests on oxides of divalent Mn or Ni, the gap in r²SCAN with a U was mostly too narrow, by up to 1.8 eV.", "r²SCAN+U can choose the wrong magnetic order, or give one to a crystal that really has none."], "caution": "Some of these results are doubtful; see the notes after them.", "structure": {"cell": {"a": 5.425, "b": 9.43, "c": 5.678, "beta": 109.4}, "sites": [["Pb", "2a", 0, 0, 0], ["Cd", "4h", 0, 0.1726, 0.5], ["Ni", "4g", 0, 0.3356, 0], ["O", "4i", 0.2571, 0, 0.7839], ["O", "8j", 0.2315, 0.1786, 0.2135]], "relaxed_in": "r²SCAN+U (U = 2.4 eV on Ni)", "starting_structure": "a calculated one from the Alexandria database"}, "values": {"electron_mass_mₑ": 0.26, "electron_masses_by_direction_mₑ": {"at 9° from [10−1]": 0.25, "across that direction": 0.27}, "electron_density_of_states_mass_mₑ": 0.26, "effective_density_of_conduction_states_at_300_K_per_cm3": 3.3e+18, "distance_to_the_next_conduction_band_of_its_spin_eV": 2.0, "hole_mass_mₑ": 2.8, "hole_masses_by_direction_mₑ": {"along [101]": 1.1, "along b": 6.6, "at 2° from [10−1]": "over 50"}, "hole_density_of_states_mass_mₑ": 11, "effective_density_of_valence_states_at_300_K_per_cm3": 8.6e+20, "distance_to_the_next_valence_band_of_its_spin_eV": 0.0}, "ground_state": {"method": "r²SCAN+U", "program": "dft", "energy_above_hull_meV_per_atom": 76, "magnetic_order": "antiferromagnetic"}, "notes_on_the_results": {"notes": ["Holes: 1.09 mₑ along [101], 6.63 along b and 51 at 2° from [10−1], with a harmonic mean of 2.77. Their density-of-states mass, with all bands and valleys, is 10.6 mₑ. At the edge's own wavevector, the next band of its spin lies 0.04 eV lower. Among the states within 0.1 eV of the edge, that vertical distance falls to zero.", "The gap of these bands, 0.73 eV, is well under HSE06's, 1.58, but HSE06 can overstate the gaps of such compounds, so either may be the nearer.", "The magnetic cell is twice as large as the crystal's primitive cell. That folds the bands, so the next band can be the same one, brought from another wavevector."]}, "run_times": {"this_property": ["r²SCAN+U single point with band energies, 7 runs (22 atoms, 144 k-points, spin-polarised): from 19 s (bands at 1 k-point) to 1.9 min (bands at 320 k-points) on 16 vCPUs, summing to 5.1 min.", "BoltzTraP2, band interpolation and Boltzmann transport (22 atoms, 10 bands, 684 irreducible k-points): 40 s on 4 vCPUs (AMD EPYC).", "Together these used 84 vCPU-minutes."]}}